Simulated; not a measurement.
{"formula": "Na3SmTb2S6", "space_group": "C2/m", "property": "effective masses", "method": {"name": "r²SCAN without spin–orbit coupling or phonons, as the bare bands' conductivity masses, averaged over each edge's carriers at 300 K", "program": "Our DFT code and BoltzTraP2 26.3.1", "known_error": "We have no test with 4f electrons in the core, and in our tests against HSE06 with spin–orbit coupling, r²SCAN's mean masses were 8% off for the electrons of 12 semiconductors and 13% off for the holes of nine, which were mostly too light."}, "notes": ["A carrier's mass is the harmonic mean over directions.", "The distance to the next band is the least at one k-point, among the states within 0.1 eV of the edge.", "Real 4f levels, which are left out, can lie within the gap, and then take the place of a band edge.", "Spin–orbit coupling splits a degenerate valence top, and can make the holes' density-of-states mass lighter.", "Coordinates of k are in the reciprocal axes of the conventional cell.", "The remaining notes are on the crystal's structure and ground state.", "Sm and Tb are calculated as trivalent, with their 4f electrons held in the core, so those moments and levels are left out. Their PAW files are pslibrary's, regenerated with an added f projector that was set by agreement with VASP.", "Sm's empty 4f level may really lie below the conduction band, and narrow the gap.", "The gap in r²SCAN is usually too narrow, unless a real 4f level lies inside it."], "structure": {"cell": {"a": 6.954, "b": 12.045, "c": 7.02, "beta": 109.28}, "sites": [["Na", "2a", 0, 0, 0], ["Na", "4g", 0, 0.3335, 0], ["Sm", "2d", 0, 0.5, 0.5], ["Tb", "4h", 0, 0.1667, 0.5], ["S", "4i", 0.2393, 0, 0.7307], ["S", "8j", 0.2455, 0.3312, 0.7302]], "relaxed_in": "r²SCAN", "starting_structure": "a calculated one from the Alexandria database"}, "values": {"electron_mass_mₑ": 0.55, "electron_masses_by_direction_mₑ": {"along a": 0.49, "along b": 0.49, "normal to the ab plane": 0.71}, "electron_density_of_states_mass_mₑ": 1.4, "effective_density_of_conduction_states_at_300_K_per_cm3": 4e+19, "conduction_bottom_at": "zone-boundary point k = (0, 1, 0)", "distance_to_the_next_conduction_band_eV": 0.41, "hole_mass_mₑ": 1.2, "hole_masses_by_direction_mₑ": {"along b": 1.1, "along a": 1.1, "normal to the ab plane": 1.7}, "hole_density_of_states_mass_mₑ": 2.5, "effective_density_of_valence_states_at_300_K_per_cm3": 9.8e+19, "valence_top_at": "Γ", "distance_to_the_next_valence_band_eV": 0.0}, "ground_state": {"method": "r²SCAN", "program": "our DFT code", "energy_above_hull_meV_per_atom": 1, "magnetic_order_without_4f_moments": "none"}, "notes_on_the_results": {"notes": ["Two bands meet at the valence top, to within 5 meV."]}, "run_times": {"this_property": ["Our DFT code, r²SCAN single point with band energies, 6 runs (12 atoms, 32 k-points): from 11 s (bands at 298 k-points) to 27 s (bands at 320 k-points) on 16 vCPUs (Intel Xeon), summing to 1.8 min.", "BoltzTraP2, band interpolation and Boltzmann transport (12 atoms, 6 bands, 701 irreducible k-points): 30 s on 4 vCPUs (AMD EPYC).", "Together these used 31 vCPU-minutes."]}}